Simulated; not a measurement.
{"property": "core-level binding energies and their shifts (XPS)", "surface": "Si₀.₅Ge₀.₅(100)-(2×1), with one H on each dimer atom", "species": "NF3 (nitrogen trifluoride), after a reaction on the surface. It is split into F2N (bonded to the surface's Ge) and F (bonded to the surface's Si). Within the adsorbate 1 F–N bond opened. Within the slab 1 Ge–Si bond opened.", "structure_from": "r²SCAN+rVV10 in our DFT code relaxed it, after a search with a learned potential. That search was for the whole adsorbate and met this product on the way, so other products may lie lower, and the barrier to it wasn't calculated. In that functional it lies at -2.90 eV from the clean slab and the free adsorbate.", "series": ["Core levels of the products of the adsorption of fluorinating gases on Si₀.₅Ge₀.₅(100)-(2×1), with one H on each dimer atom, changing the gas", "Core levels of the products of the adsorption of the compounds MF3 on Si₀.₅Ge₀.₅(100)-(2×1), with one H on each dimer atom, changing the central atom M", "Core levels of the products of the adsorption of NF3 on H-ended (100) faces, changing the semiconductor", "Core levels of the products of the adsorption of NF3 on Si₀.₅Ge₀.₅(100), changing how the surface is ended"], "slab": "The slab was cut from the bulk crystal, with 7 atomic layers and an H-capped back. The lowest 2 layers and their H are held. Here its cell has 28 Si, 28 Ge, 24 H, N and 3 F in all, on 1.22 nm², which makes 0.82 of the added species per nm². The alloy is one random arrangement, with each layer half Ge and every dimer Si–Ge, whereas Ge gathers at a real face.", "definition": "A binding energy is the energy that takes one electron out of that atom's core shell, with the other electrons relaxed and the nuclei held, as in the main line of an X-ray photoelectron spectrum (XPS). It counts from the clean face's vacuum level, with the substrate's own lines held where they are on the clean face, as spectra are aligned in practice. A measured spectrum counts from the sample's Fermi level, and so lies several eV lower, so it's the distances between the lines here, the substrate's included, that compare with one. A shift is this line less the other, so that a positive one is a higher binding energy. Its initial-state part is the change in the depth of the shell's Kohn–Sham level without a hole, and its final-state part is the rest, which is negative where the hole is better screened. Satellites, multiplets and vibrations are left out.", "method": "Plane-wave PAW DFT in VASP 6.6.1, in r²SCAN, HSE06 and PBEsol, all on that one structure, with a cutoff of 450 eV, real-space projectors, Gaussian smearing of 0.05 eV, a shifted 2×2 mesh, and the Coulomb kernel cut off across the vacuum. The PAW files are Si_GW, Ge_d, H, N_GW and F. Each energy is the difference of two self-consistent total energies, with and without the hole (ΔSCF). The hole is spherical and has no spin, and the rest of the core is frozen. The runs have no spin. The electron leaves the slab. Our own classical correction turns the thin slab, with a hole in every cell, into a thick solid with one hole. It treats the hole as a charge in a layered dielectric (after Komsa and Pasquarello, Phys. Rev. Lett. 110, 095505, 2013), whose permittivity is the slab's own answer to a field in r²SCAN. With a hole the bands' fillings are held, with few or no empty bands, so VASP's warnings of too few bands and of their order are expected. The energy is minimised until a step gains under 3 meV, or for at most 16 steps (twice, if those still gain over 30), in PBEsol from the ground state's orbitals, and then in each other functional from the last one's. That aims at the state which grows out of the ground state, though where the hole pulls an empty level down, electrons can drift into it. Ge's 3d shell is in the valence, so a hole in its 3p shell stands in for one in 3d. HSE06 took one point of that mesh, plus r²SCAN's change from there to the whole mesh. Charges are Bader's, from critic2, and count the hole's own. They're only a rough guide to a shift, since a hole makes its atom's basin swell, and the border between two atoms of one element moves easily. So a species' gain of Bader electrons overstates what the hole draws from the slab, most of all where its atom is bonded to the surface. A bond here is a distance within about 0.4 Å of the sum of two covalent radii.", "scale": "The calculation gives only differences, so each functional is made to match one measured line of each element, which no shift depends on: F 1s at 694.31 eV in HF gas (as given by Beach, 1985); N 1s at 405.52 eV in NH3 gas (as given by Jana and Herbert, 2023); Si 2p3/2 at 107.1 eV in SiH4 gas (our estimate from the 107.3 eV that Ozaki et al., 2016 give for Si 2p, which we take for the doublet's centre); Ge 3d5/2 at 36.85 eV in GeH4 gas (our estimate from the unresolved doublet's 36.9 eV in Perry and Jolly, 1973, on a later calibration).", "known_errors": "Our lab check was on bare and ended faces of Si, Ge, diamond and SiC, small organic molecules on Si and Ge, and bare III–V faces. r²SCAN missed 31 measured shifts between two lines of one element in one sample by 0.12 eV on average, or 25% of their mean size (HSE06 by 0.12 eV and PBEsol by 0.14 eV), and by 0.6 at most, and had the right sign in 24 of the 25 of 0.2 eV or more. It missed 6 distances between lines of unlike elements by 0.17 eV on average, or 0.06% (HSE06 by 0.16 eV and PBEsol by 0.24 eV), and by 0.3 at most. In a change of those from one species or surface to another it missed by 0.23 eV, or 25% of the changes' mean size. That met our own marks. On the molecules by which we chose the PAW files, r²SCAN's shifts differed on average from those of all-electron PySCF, whose whole core relaxes, by 0.03 eV for F (3%; 8 molecules; 0.01 eV in the final-state part alone), 0.04 eV for N (1%; 8 molecules; 0.02 eV in the final-state part alone), 0.18 eV for Si (7%; 6 molecules; 0.11 eV in the final-state part alone) and 0.04 eV for Ge (1%; 5 molecules; 0.10 eV in the final-state part alone). In tests on a few insulators and semiconductors, a line moved by 0.03 eV on average and 0.16 at most with the holes twice as far apart, at the same coverage (21 holes, in PBEsol); by 0.03 eV on average and 0.10 at most with a thicker slab (9 holes, in PBEsol); by 0.01 eV on average and 0.08 at most with a finer k-mesh (15 holes, in PBEsol); by 0.03 eV on average and 0.13 at most with a cutoff of 600 eV and exact projectors (9 holes, in r²SCAN). Between our thin slabs of one compound, the distance of the substrate's own lines from each other varies by up to about 0.4 eV (0.7 in SrTiO₃). No shift of a surface species from a free molecule was checked against measurements, and such a one also has the error of the face's vacuum level. The lines are for this coverage, and include the field of the species in the other cells. In three PBEsol tests outside metals, a quarter of the coverage moved a line by 0.14 to 0.37 eV, or 14 to 27% of the species' change to the vacuum level. A line also depends on its structure: bonds 0.02 Å shorter moved one molecule's Hf 4f by 0.22 eV.", "substrate": {"about": "Its own lines are of a hole on one atom near the clean slab's middle, which is only 4 Å under its outermost atoms, moved by their initial-state shifts to the mean of that element's atoms there.", "binding_energy_eV": {"Si 2p3/2": {"r²SCAN": 103.95, "HSE06": 104.0, "PBEsol": 104.08}, "Ge 3d5/2": {"r²SCAN": 33.63, "HSE06": 33.68, "PBEsol": 33.69}}, "standard_deviation_of_those_atoms'_levels_in_r²SCAN_eV": {"Si": 0.18, "Ge": 0.12}, "electronic_permittivity_in_the_slab's_middle_in_r²SCAN": 12.1, "change_of_the_vacuum_level_from_the_clean_face's_in_r²SCAN_eV": 0.6}, "lines": [{"line": "F 1s", "atom": "F1", "which_is": "F, bonded to Si of the surface", "atoms_like_it_with_itself": 1, "bond_lengths_ang": {"surface Si": [1.61]}, "height_over_the_clean_face's_outermost_heavy_atom_ang": 1.0, "binding_energy_eV": {"r²SCAN": 690.31, "HSE06": 690.19, "PBEsol": 690.23}, "shifts": [{"from": "free NF3's F bonded to N", "eV": {"r²SCAN": -4.49, "HSE06": -4.66, "PBEsol": -4.54}, "initial-state_part_in_r²SCAN_eV": -2.37, "final-state_part_in_r²SCAN_eV": -2.12}], "in_r²SCAN": {"bader_charge_without_and_with_the_hole_e": [-0.86, -0.06], "species'_gain_of_bader_electrons_with_the_hole": 0.19, "correction_for_the_hole's_images_already_included_eV": 2.41}}, {"line": "N 1s", "atom": "N2", "which_is": "N in F2N, bonded to 2 F, and to Ge of the surface", "atoms_like_it_with_itself": 1, "bond_lengths_ang": {"F": [1.42, 1.43], "surface Ge": [1.98]}, "height_over_the_clean_face's_outermost_heavy_atom_ang": 1.9, "doubt": "Its energy was slow to settle, probably as electrons drifted into a level that the hole pulls down. So every functional's value may include some or all of that transfer, and a measured line may be split, or lie higher. ", "binding_energy_eV": {"r²SCAN": 406.39, "HSE06": 406.65, "PBEsol": 406.43}, "shifts": [{"from": "free NF3's N bonded to 3 F", "eV": {"r²SCAN": -7.82, "HSE06": -7.87, "PBEsol": -7.7}, "initial-state_part_in_r²SCAN_eV": -4.27, "final-state_part_in_r²SCAN_eV": -3.55}], "in_r²SCAN": {"bader_charge_without_and_with_the_hole_e": [0.17, 0.08], "species'_gain_of_bader_electrons_with_the_hole": 0.53, "correction_for_the_hole's_images_already_included_eV": 2.52}}, {"line": "F 1s", "atom": "F3", "which_is": "F in F2N, bonded to N", "atoms_like_it_with_itself": 2, "bond_lengths_ang": {"N": [1.43]}, "height_over_the_clean_face's_outermost_heavy_atom_ang": 2.4, "doubt": "Its energy was slow to settle, probably as electrons drifted into a level that the hole pulls down. So every functional's value may include some or all of that transfer, and a measured line may be split, or lie higher. ", "binding_energy_eV": {"r²SCAN": 690.4, "HSE06": 690.39, "PBEsol": 690.47}, "shifts": [{"from": "free NF3's F bonded to N", "eV": {"r²SCAN": -4.39, "HSE06": -4.47, "PBEsol": -4.3}, "initial-state_part_in_r²SCAN_eV": -1.78, "final-state_part_in_r²SCAN_eV": -2.61}], "in_r²SCAN": {"bader_charge_without_and_with_the_hole_e": [-0.37, 0.15], "species'_gain_of_bader_electrons_with_the_hole": 0.37, "correction_for_the_hole's_images_already_included_eV": 2.65}}, {"line": "Si 2p3/2", "atom": "Si4", "which_is": "surface Si bonded to H, Si and Ge, and to F of the species", "atoms_like_it_with_itself": 1, "bond_lengths_ang": {"H": [1.49], "Si": [2.35], "Ge": [2.38], "species F": [1.61]}, "height_over_the_clean_face's_outermost_heavy_atom_ang": 0.0, "binding_energy_eV": {"r²SCAN": 105.28, "HSE06": 105.32, "PBEsol": 105.24}, "shifts": [{"from": "the substrate's own line", "eV": {"r²SCAN": 1.32, "HSE06": 1.32, "PBEsol": 1.15}, "initial-state_part_in_r²SCAN_eV": 0.59, "final-state_part_in_r²SCAN_eV": 0.73}], "in_r²SCAN": {"bader_charge_without_and_with_the_hole_e": [1.51, 0.71], "correction_for_the_hole's_images_already_included_eV": 2.28}}, {"line": "Ge 3d5/2", "atom": "Ge5", "which_is": "surface Ge bonded to H and 2 Ge, and to N of the species", "atoms_like_it_with_itself": 1, "bond_lengths_ang": {"H": [1.54], "Ge": [2.43, 2.43], "species N": [1.98]}, "height_over_the_clean_face's_outermost_heavy_atom_ang": 0.0, "binding_energy_eV": {"r²SCAN": 34.27, "HSE06": 34.37, "PBEsol": 34.24}, "shifts": [{"from": "the substrate's own line", "eV": {"r²SCAN": 0.64, "HSE06": 0.68, "PBEsol": 0.56}, "initial-state_part_in_r²SCAN_eV": 0.31, "final-state_part_in_r²SCAN_eV": 0.33}], "in_r²SCAN": {"bader_charge_without_and_with_the_hole_e": [0.75, 0.57], "correction_for_the_hole's_images_already_included_eV": 2.32}}], "agreement_of_the_functionals": {"shifts_whose_sign_they_agree_on": 5, "shifts_whose_sign_they_disagree_on": 0, "their_mean_span": "0.16 eV, or 4% of the shifts' mean size"}, "clean_face's_top_atoms'_binding_energies_in_r²SCAN_eV": ["Ge bonded to H, 2 Ge and Si, 0.0 Å deep: 33.85", "Si bonded to H and 3 Ge, 0.0 Å deep: 104.17", "Ge bonded to H, 2 Si and Ge, 0.0 Å deep: 33.84", "Ge bonded to H and 3 Si, 0.0 Å deep: 33.86", "Si bonded to H, Si and 2 Ge, 0.1 Å deep: 104.14", "Si bonded to H, 2 Si and Ge, 0.1 Å deep: 104.13", "Ge bonded to Si and 3 Ge, 1.2 Å deep: 33.63", "Si bonded to Si and 3 Ge, 1.3 Å deep: 103.95"], "structure": {"about": "In Å, with z along the outward normal. The atoms with lines are numbered, and the rest of the species and the slab's nearest atoms follow.", "cell_ang": [[11.067, 0.0, 0.0], [0.0, 11.067, 0.0], [0.0, 0.0, 22.0]], "atoms": ["F1 0.00 0.00 0.00", "N2 1.84 -1.82 0.94", "F3 1.52 -3.12 1.41", "Si4 -0.93 0.90 -0.96", "Ge5 2.10 -2.19 -0.99", "F 3.19 -1.68 1.35", "H -1.76 1.77 -0.08", "H 3.18 -3.28 -0.84", "Si 0.47 2.21 -2.31", "Ge -2.33 -0.59 -2.20", "Ge 0.32 -3.32 -2.20", "Ge 3.19 -0.45 -2.28", "H 4.38 0.99 0.41", "H -1.17 -4.66 0.38"]}, "run_times": ["the ground state of a slab in VASP, in PBEsol and then r²SCAN, with its answer to a field (84 atoms): 954 s on 16 vCPUs (AMD EPYC).", "the ground state of a slab in VASP, in PBEsol and then r²SCAN and then HSE06 (84 atoms): 1,173 s on 16 vCPUs (AMD EPYC).", "a core hole of a slab in VASP, in PBEsol and then r²SCAN, 5 runs (84 atoms): 322 to 591 s each on 16 vCPUs (AMD EPYC, Intel Xeon).", "a core hole of a slab in VASP, in PBEsol and then r²SCAN and then HSE06, 5 runs (84 atoms): 882 to 1,268 s each on 16 vCPUs (AMD EPYC, Intel Xeon)."]}